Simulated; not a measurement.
{"conductor": "CuAl2 (θ phase)", "boundary": "Σ5 (310)[001] symmetric tilt boundary", "disorientation_deg": 36.9, "guest": "Ta in place of Cu", "series": ["The resistance that guests add to the Σ5 (310)[001] symmetric tilt boundary of CuAl2 (θ phase)", "The resistance that Ta adds to conductors' grain boundaries"], "method": "Landauer transmission at zero bias between two semi-infinite perfect crystals, from plane-wave PAW DFT in our DFT code, in r²SCAN, PBEsol and LAK (the meta-GGA of Lebeda, Aschebrock and Kümmel), all on one structure. The junction's potential comes from a slab of 324 atoms, with about 15 Å or more of each crystal, k-points that span 38 Å or more, a Gaussian smearing of 0.1 eV and no search for lower electronic states. Each crystal's potential comes from a bulk run of its own. The plane waves fade out smoothly around 450 eV in r²SCAN, 360 eV in PBEsol and 570 eV in LAK. The conductance per area, G, is averaged over the electrons' energies at 300 K, with the atoms at rest, and is summed over 380 inequivalent k-points in r²SCAN, which the program refined. With G₁ and G₂ the perfect crystals' ballistic conductances, the specific resistance is 1/G − (1/G₁ + 1/G₂)/2, a formula that takes the arriving electrons' directions to be randomised. 1 fΩ m² is 10⁻¹⁵ Ω m². Those sizes and methods are of the cell with 1.1 guests per nm². The clean boundary has the same cutoffs, in its own repeat.", "structure_found_by": "The clean boundary is flat, ordered and at 0 K. 829 trials on interatomic potentials, ranked by the learned potential PET-MAD, proposed its forms, at the crystal's own composition. r²SCAN relaxed the best in a periodic bicrystal, whose boundaries are about 13 Å apart, and this is the lowest that ended soundly, or the simplest that ties with it. It was then set between two perfect crystals at r²SCAN's lattice, which were held at the offset of that bicrystal's grains, and r²SCAN relaxed the 21 Å between them again, in a slab with about 7 Å or more of each. At 1.1 guests per nm², a learned potential proposed the guest's sites, r²SCAN relaxed 4 of them, and the lowest sound one was taken. Every cell was relaxed as a bicrystal with guests at one of its two boundaries, whose grains could part and slide, and then between perfect crystals as the clean one was. The guests are an ordered array, and not a random one. The dilute guest had no moment over 0.1 μB, so no cell has spin.", "tests": "On 15 ordered grain boundaries in 11 conductors, 25 Å of each crystal in the slab changed the resistance by at most 0.5%. Relaxing a region about 10 Å thicker around each of those boundaries changed its resistance by at most 2%. As a second code, SIESTA with TBtrans repeated 200 of our smaller ordered boundaries in PBEsol, on the same structures and by the same formula. Of those, 95 had a guest, and 183 were drawn at random. It gave no result on 2 more. Our DFT code's whole resistance differed from SIESTA's by a median 1.3%, and by at most 20%. In seven null tests, in which the guest was the host's own atom in a shaken supercell, the resistance came within 1.5% of the clean boundary's, and our margin for a real change is twice that. Without the refined run, what the guests add in the main method moved by a median 0.2% of the clean boundary's resistance, and by at most 3%, in 51 cells of 19 cases. A null test at copper's coherent twin was then 3.6% off, so without that run the margin is 7% at a boundary that reflects under a tenth.", "lab_check": "We found no usable measurement of what a known amount of an impurity adds to a boundary's resistance. On elemental metals' clean boundaries this method missed its lab check, as in earlier studies, since real polycrystals resisted up to several times as much.", "doubts": ["Some of these results are doubtful; see the notes after them."], "the_dilute_site": {"about": "In r²SCAN, PBEsol and RPBE, on r²SCAN's structures, scaled to each method's lattice, at a fixed length and at 0 K. A negative energy favours the boundary over the guest's lowest such site in the bulk. In 20 tests, twice the area moved such an energy by about 0.04 eV on average (3 to 6% of the mean size), and by 0.2 eV at most. The lab check above isn't of these energies.", "sort": "in place of Cu", "distance_from_the_boundary's_plane_A": 1.62, "segregation_energy_eV": {"r²SCAN": -0.64, "PBEsol": -0.39, "RPBE": -0.45}}, "by_coverage": [{"guests_per_nm2": 1.1, "guests'_spacing_along_their_rows_and_between_those_A": [9.6, 9.5], "doubts": ["Some of these results are doubtful; see the notes after them."], "results": {"r²SCAN": {"specific_resistance_fOhm_m2": 0.789, "conductance_per_fOhm_m2": 0.5351, "perfect_crystal's_ballistic_conductance_per_fOhm_m2": 0.926, "percent_of_channels_reflected": 42.2, "program's_estimate_of_the_k_sum's_error_in_the_conductance_percent": 0.9}, "PBEsol": {"specific_resistance_fOhm_m2": 0.733, "conductance_per_fOhm_m2": 0.5624, "perfect_crystal's_ballistic_conductance_per_fOhm_m2": 0.957, "percent_of_channels_reflected": 41.2, "program's_estimate_of_the_k_sum's_error_in_the_conductance_percent": 0.9}, "LAK": {"specific_resistance_fOhm_m2": 0.811, "conductance_per_fOhm_m2": 0.5233, "perfect_crystal's_ballistic_conductance_per_fOhm_m2": 0.909, "percent_of_channels_reflected": 42.4, "program's_estimate_of_the_k_sum's_error_in_the_conductance_percent": 0.9}}, "clean_boundary's_specific_resistance_fOhm_m2": {"r²SCAN": 0.502, "PBEsol": 0.447, "LAK": 0.524}, "added_resistance_fOhm_m2": {"r²SCAN": 0.286, "PBEsol": 0.286, "LAK": 0.287}, "added_as_percent_of_the_clean": {"r²SCAN": 57, "PBEsol": 64, "LAK": 55}, "agreement": "All 3 methods with a value have it raise the resistance, by 55% to 64%.", "in_r²SCAN": {"guest's_neighbours_within_1.25_times_its_shortest_bonds_A": {"Cu": [2.6, 2.9], "Al": [2.67, 2.67, 2.73, 2.79, 2.79, 2.83, 2.91, 2.93, 2.95, 3.2]}, "widening_over_the_clean_boundary_A": 0.07, "grains'_slide_from_the_start_A": 0.19, "largest_change_in_a_distance_under_3.5_A_from_the_start_A": 0.1, "guest's_Bader_charge_e": "left out, as the program doubted its basins"}, "notes_on_the_results": {"doubts": ["In r²SCAN and PBEsol and LAK this cell or the clean one lacks the second, refined self-consistent run, so their difference is less sure."]}}], "the_boundary": {"about": "In r²SCAN, for the clean boundary in the periodic bicrystal. A bond joins unlike atoms within 3.2 Å. An atom is disturbed if its neighbours lie, as a root mean square, over a tenth of the shortest bond from their places in either grain.", "lattice_constants_A": [6.001, 6.001, 4.8], "energy_J_m2": 0.273, "excess_volume_A3_per_A2": 0.07, "repeat's_area_A2": 45.5, "the_boundary's_plane_is": "a mirror", "disturbed_atoms_per_nm2": 22.0, "net_bonds_missing_per_nm2": 0.0, "shortest_distances_A": {"bicrystal": {"Al–Al": 2.64, "Al–Cu": 2.38, "Cu–Cu": 2.35}, "bulk": {"Al–Al": 2.7, "Al–Cu": 2.56, "Cu–Cu": 2.4}}}, "structure_at_1.1_guests_per_nm2": {"guest's_place_among_the_atoms_between_counted_from_0": 54, "repeat_in_the_plane_A": [[9.5995, 0.0, 0.0], [-2.3999, 9.4891, 0.0]], "lower_crystal": {"fills_the_heights_below_A": 2.874, "vectors_A": [[4.7997, 0.0, 0.0], [-2.3999, 9.4891, 0.0], [-2.3999, 3.7956, 1.8978]], "atoms_A": [["Cu", 1.222, 2.84, 5.72], ["Cu", 3.622, 2.84, 5.72], ["Al", 0.022, -0.611, 7.878], ["Al", 2.422, 4.394, 7.358], ["Al", 0.022, 2.58, 7.963], ["Al", 2.422, 1.202, 7.274]]}, "atoms_between_A": [["Al", 4.827, 3.096, 3.493], ["Al", 0.015, 3.095, 3.487], ["Al", 4.824, 6.299, 3.553], ["Al", 0.015, 6.3, 3.55], ["Cu", 1.222, 8.539, 3.825], ["Cu", 3.623, 8.543, 3.821], ["Cu", 6.025, 8.534, 3.816], ["Cu", -1.178, 8.537, 3.824], ["Al", 2.427, 1.286, 4.079], ["Al", 7.232, 1.289, 4.09], ["Al", 2.424, 4.465, 4.163], ["Al", 7.223, 4.47, 4.178], ["Al", 2.433, 6.903, 5.343], ["Al", 7.236, 6.898, 5.376], ["Al", 4.829, 0.589, 5.471], ["Al", 0.026, 0.594, 5.459], ["Cu", 1.224, 2.823, 5.71], ["Cu", 3.634, 2.815, 5.729], ["Cu", 6.029, 2.824, 5.75], ["Cu", 8.428, 2.831, 5.75], ["Al", 0.003, 5.085, 5.951], ["Al", 4.865, 5.08, 5.942], ["Al", 0.024, 8.289, 6.062], ["Al", 4.85, 8.285, 6.055], ["Al", 2.428, 4.479, 7.171], ["Al", 7.242, 1.185, 7.311], ["Al", 2.427, 1.203, 7.316], ["Al", 7.233, 4.399, 7.355], ["Cu", 3.664, 6.646, 7.558], ["Cu", 1.233, 6.673, 7.568], ["Cu", 6.053, 6.639, 7.613], ["Cu", -1.144, 6.616, 7.635], ["Al", 7.213, 8.865, 7.879], ["Al", 2.422, 8.879, 7.903], ["Al", 0.035, 2.575, 7.988], ["Al", 4.839, 2.546, 7.996], ["Al", 4.857, 5.002, 9.19], ["Al", 0.152, 5.002, 9.259], ["Al", 0.003, 8.15, 9.28], ["Al", 4.825, 8.084, 9.354], ["Al", 2.421, 3.291, 9.511], ["Cu", 1.191, 0.861, 9.527], ["Cu", 6.024, 0.847, 9.548], ["Cu", 8.402, 0.924, 9.603], ["Cu", 3.596, 0.947, 9.63], ["Al", 2.472, 6.316, 9.673], ["Al", 7.309, 3.208, 9.715], ["Al", 7.232, 6.327, 9.838], ["Al", 5.038, 2.578, 10.983], ["Al", 2.277, 8.612, 11.12], ["Al", 0.14, 2.528, 11.119], ["Al", 6.949, 8.667, 11.139], ["Cu", -1.172, 4.727, 11.346], ["Cu", 6.006, 4.764, 11.43], ["Ta", 1.696, 4.813, 11.737], ["Cu", 2.802, 2.463, 11.737], ["Al", 4.285, 6.688, 11.762], ["Al", 2.153, 0.183, 11.751], ["Al", -0.162, 6.886, 11.826], ["Al", 6.978, 0.695, 11.896], ["Al", 4.216, 4.283, 13.091], ["Al", 4.389, 1.179, 13.279], ["Cu", 5.673, 8.369, 13.35], ["Al", 9.299, 1.105, 13.389], ["Cu", 3.311, 8.5, 13.409], ["Al", 6.911, 6.059, 13.405], ["Al", -0.329, 4.069, 13.412], ["Cu", -1.529, 8.337, 13.431], ["Al", 6.717, 3.12, 13.426], ["Cu", 0.896, 8.419, 13.513], ["Al", 2.115, 6.337, 13.891], ["Al", 2.011, 2.939, 13.997], ["Al", 6.88, 0.705, 14.908], ["Al", 2.066, 0.512, 15.045], ["Al", 4.548, 6.941, 15.084], ["Al", -0.411, 6.903, 15.147], ["Cu", 5.655, 4.683, 15.251], ["Cu", 8.016, 4.678, 15.371], ["Cu", 3.278, 4.711, 15.419], ["Cu", 0.867, 4.721, 15.442], ["Al", 4.467, 2.48, 15.605], ["Al", 6.849, 8.719, 15.671], ["Al", 2.128, 8.756, 15.673], ["Al", -0.324, 2.482, 15.725], ["Al", 6.852, 6.304, 16.912], ["Al", 2.079, 6.359, 16.929], ["Al", 6.839, 3.174, 17.001], ["Al", 2.087, 3.129, 17.036], ["Cu", 5.682, 0.92, 17.203], ["Cu", 8.061, 0.897, 17.217], ["Cu", 3.285, 0.891, 17.246], ["Cu", 0.874, 0.881, 17.26], ["Al", 4.463, 8.152, 17.496], ["Al", -0.327, 8.151, 17.544], ["Al", 4.485, 4.952, 17.609], ["Al", -0.367, 4.953, 17.642], ["Al", -0.335, 2.52, 18.806], ["Al", 4.473, 2.531, 18.808], ["Al", 6.866, 8.843, 18.89], ["Al", 2.082, 8.856, 18.895], ["Cu", 5.666, 6.612, 19.136], ["Cu", 3.267, 6.608, 19.15], ["Cu", 0.869, 6.6, 19.154], ["Cu", -1.536, 6.603, 19.167], ["Al", 6.859, 4.364, 19.417], ["Al", 2.067, 4.37, 19.428], ["Al", 6.861, 1.164, 19.484], ["Al", 2.073, 1.153, 19.502], ["Al", -0.335, 8.235, 20.711], ["Al", 4.464, 8.247, 20.7], ["Al", -0.337, 5.046, 20.801], ["Al", 4.469, 5.046, 20.783], ["Cu", 3.262, 2.805, 21.044], ["Cu", 0.863, 2.804, 21.041], ["Cu", 8.063, 2.801, 21.042], ["Cu", 5.666, 2.805, 21.043], ["Al", 4.467, 0.565, 21.304], ["Al", 9.265, 0.561, 21.303], ["Al", 2.069, 6.863, 21.395], ["Al", 6.86, 6.86, 21.392], ["Al", 2.064, 4.445, 22.593], ["Al", 6.866, 4.446, 22.592], ["Al", 2.065, 1.248, 22.676], ["Al", 6.864, 1.249, 22.677], ["Cu", 3.266, 8.498, 22.947], ["Cu", 0.868, 8.498, 22.945], ["Cu", -1.535, 8.498, 22.949], ["Cu", 5.668, 8.499, 22.943], ["Al", 4.47, 6.256, 23.201], ["Al", -0.33, 6.259, 23.208], ["Al", 4.466, 3.058, 23.279], ["Al", -0.333, 3.061, 23.278]], "upper_crystal": {"fills_the_heights_above_A": 23.892, "vectors_A": [[-4.7997, 0.0, 0.0], [2.3999, -9.4891, 0.0], [2.3999, -3.7956, 1.8978]], "atoms_A": [["Cu", 0.869, 0.901, 17.249], ["Cu", -1.531, 0.901, 17.249], ["Al", 2.069, 4.352, 19.407], ["Al", -0.331, -0.653, 18.887], ["Al", 2.069, 1.161, 19.492], ["Al", -0.331, 2.539, 18.803]]}}, "notes_on_the_results": {"doubts": ["Its disturbed atoms lie in separate layers, or spread over more than 9 Å, so it may include a fault beside the named boundary, and its values are those of the whole.", "The dilute search set a lower form aside, since the host changed in it or the guest left."]}, "run_times": ["r²SCAN relaxation between two leads, in our DFT code (114 atoms): 16 s on one H200.", "r²SCAN relaxation of a bicrystal and its third vector, in our DFT code (168 atoms): 216 s on 32 vCPUs (Intel Xeon).", "r²SCAN relaxation of a bicrystal and its third vector, in our DFT code (168 atoms): 11 s on one H100.", "r²SCAN relaxation between two leads, in our DFT code (228 atoms): 222 s on 32 vCPUs (AMD EPYC 9755).", "r²SCAN transmission in our DFT code, 2 runs (162 to 324 atoms): 82 to 306 s each on one H100.", "PBEsol transmission in our DFT code (324 atoms): 237 s on one H100.", "LAK transmission in our DFT code, 2 runs (162 to 324 atoms): 117 to 417 s each on one H100.", "PBEsol transmission in our DFT code (162 atoms): 914 s on 32 vCPUs (AMD EPYC 9755)."]}